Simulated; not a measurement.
{"step": "Ru(acac)* + O* → Ru(CH3C(O)CHC(CH2)O)* + OH*", "abbreviations": {"acac": "acetylacetonate, C5H7O2"}, "face": "Ru(10-15)", "about": "Part of a network of reactions for the thermal atomic layer deposition of Ru on itself. The slab was cut from the crystal at rev-vdW-DF2's lattice (a = 2.711, c = 4.276 Å), and is 7.2 Å thick, with its lowest 50% of atoms held. It has narrow (0001) terraces, between steps of both close-packed sorts. In rev-vdW-DF2's tests of this slab with Cl, CO and an adatom, a finer k-mesh than the energies' moved an energy of adsorption by up to 0.01 eV (0.6%), a wider cell (where the site was the same) by 0.01 eV (0.6%), and more held layers by 0.13 eV (7.0%), where the percentages are of those energies' mean size.", "method": "Plane-wave PAW DFT in our DFT code. rev-vdW-DF2 made the structures and vibrations, from starts that learned potentials proposed, and r²SCAN+rVV10, optB88-vdW and RPBE are single points on those structures. optB88-vdW is close kin to rev-vdW-DF2, so their agreement shows little, and RPBE has no dispersion, so it binds large fragments too weakly. A star marks what is adsorbed. Each fragment is alone in its cell on a clean face, where a film that grows is crowded and rough. Energies are electronic, with no zero-point energy unless they say so. The slab is Ru80, with its lowest 40 atoms held, in a cell of 1.35 nm² by 25 Å, with a dipole correction. Its k-mesh is 2×2 shifted for structures and 3×3 for energies, which are extrapolated from a Gaussian smearing of 0.2 eV. Each energy had a search for lower electronic states. rev-vdW-DF2's also tested for a magnet, and the other methods have spin only where it found one. Wavenumbers are with the slab held still, so by the reduced mass the stretch of a bond to one of its atoms is too low, by up to about half where that atom is much the lighter. Reactants and products are each at their lowest found, and apart, from runs that aren't among those timed here. Atoms count as bonded within 1.22 times the sum of their covalent radii plus 0.1 Å, and hollows of different stacking aren't told apart.", "search": "The learned potential PET-MAD began 18 scans and 40 guesses with the bonds half made, and refined the lowest, which it also tried at 24 other places. Another learned potential climbed from 32 copies of the lowest tops. DFT tried 4 of the lowest paths, and a lower one may exist. Moves between sites and conformers are taken to be faster than the step. One calculator jumped between all these structures, which is the likely cause of any warning on its trajectory's energy.", "known_errors": ["Against 15 barriers of small molecules on Ru, Rh, Ir and NiAl, derived from measurements (three are those of functionals that match molecular beams, one of them RPBE), the mean absolute error was 0.41 eV (46% of the mean size) in rev-vdW-DF2, 0.50 (55%) in r²SCAN+rVV10, 0.35 (39%) in optB88-vdW and 0.16 (18%) in RPBE. On average rev-vdW-DF2 put the 7 from the gas 0.56 eV (77%) too low, the 5 splittings on the surface 0.29 eV (31%) too low and the 3 recombinations 0.28 eV (22%) too high. In rev-vdW-DF2, 29 differences between them of over 0.2 eV (0.87 on average) were 58% off, and 86% had the right sign. So rev-vdW-DF2 missed our pass mark (0.2 eV and 25%, with differences under 50% off and 85% right in sign). RPBE met it. Trends between faces are barely tested. No measured case had a halogen, a precursor or a large ligand, or was on Mo or a silicide.", "In all 26 whole reactions that were checked against tabulated enthalpies (of metal halides, carbonyls and RuO₄), all four methods put the way from the gaseous precursor to the film too far uphill, by a mean 1.6 to 1.9 eV a molecule (47% to 57% of the mean size). Their spread doesn't show this error, and how it's shared among the steps is unknown.", "A random 162 steps were searched again on PET-MAD alone, about three times as hard and from another seed. In rev-vdW-DF2 its top was over 0.1 eV lower (about 14% of a typical barrier) in 24, and that much higher in 11. Only 10 of the lower ones were converged saddles that lead to the products, and those were at most 0.5 eV lower.", "As a test of the program alone, VASP made r²SCAN+rVV10 single points on the same structures for 1099 steps of smaller fragments without spin. Its barriers differed from our DFT code's by a mean 0.004 eV (0.6% of their mean size), and by at most 0.03."], "outcome": "The top is a saddle that was converged on DFT's forces, with a negative curvature along its mode. DFT relaxations from its two sides gave the structures before and after it. Those could stop at 0.05 eV/Å, so either may be a shelf and no true minimum.", "top_above_the_reactants_eV": {"rev-vdW-DF2": 1.39, "r²SCAN+rVV10": 1.42, "optB88-vdW": 1.51, "RPBE": 1.79, "range": "0.40 eV, 26% of their mean size (0.12 eV without RPBE)"}, "reaction_energy_eV": {"rev-vdW-DF2": -0.32, "r²SCAN+rVV10": -0.35, "optB88-vdW": -0.26, "RPBE": -0.18, "range": "0.17 eV, 61% of their mean size (0.09 eV without RPBE)", "signs": "agree"}, "rates": {"about": "By transition-state theory, at kT/h over the highest in free energy of the top and the two sides, with no tunnelling, diffusion or count of equivalent paths. Where two fragments meet, a constant is per site, and is to be multiplied by both coverages. The adsorbate's atoms vibrate harmonically on a rigid slab, with imaginary modes and those under 50 cm⁻¹ raised to that, which understates the entropy of what is loosely bound.", "°C": [200, 300, 400], "forward": {"rev-vdW-DF2_zero_point_change_to_the_top_eV": -0.16, "rev-vdW-DF2_prefactor_over_the_top_at_300_°C_per_s": "1.1e+12", "log10_rate_constant_per_s": {"rev-vdW-DF2": [-1.1, 1.2, 2.9], "r²SCAN+rVV10": [-1.4, 1.0, 2.7], "optB88-vdW": [-2.3, 0.2, 2.0], "RPBE": [-5.3, -2.3, -0.1], "range": [4.2, 3.5, 3.0], "range_without_RPBE": [1.2, 1.0, 0.9]}}, "backward": {"rev-vdW-DF2_zero_point_change_to_the_top_eV": -0.16, "rev-vdW-DF2_prefactor_over_the_top_at_300_°C_per_s": "2.7e+12", "log10_rate_constant_per_s": {"rev-vdW-DF2": [-4.2, -1.3, 0.8], "r²SCAN+rVV10": [-4.8, -1.7, 0.4], "optB88-vdW": [-4.8, -1.7, 0.4], "RPBE": [-6.9, -3.5, -1.1], "range": [2.7, 2.2, 1.9], "range_without_RPBE": [0.6, 0.4, 0.4]}}}, "in_rev-vdW-DF2": {"apart": {"Ru(acac)*": "Ru to 5 Ru; O to 1 Ru (×2); C to 1 Ru (×2)", "O*": "O to 2 Ru", "Ru(CH3C(O)CHC(CH2)O)*": "Ru to 5 Ru; C to 1 Ru (×3); O to 1 Ru", "OH*": "O to 2 Ru"}, "along_the_path": {"before": {"eV_against_the_top_on_the_structures_mesh": -1.24, "parting_C2–H5_Å": 1.1, "forming_H5–O16_Å": 4.0, "bonded": "Ru to 5 Ru; O to 1 Ru (×2); C to 1 Ru (×2); O to 2 Ru"}, "top": {"eV_against_the_top_on_the_structures_mesh": 0.0, "parting_C2–H5_Å": 1.37, "forming_H5–O16_Å": 1.35, "bonded": "Ru to 5 Ru; C to 1 Ru (×3); O to 1 Ru (×2); O to 2 Ru"}, "after": {"eV_against_the_top_on_the_structures_mesh": -0.94, "parting_C2–H5_Å": 2.54, "forming_H5–O16_Å": 0.98, "bonded": "Ru to 5 Ru; C to 1 Ru (×3); O to 1 Ru (×2); O to 2 Ru"}}, "at_the_top": {"bonds_to_the_slab_Å": {"Ru1–Ru(s)": [2.49, 2.49, 2.52, 2.55, 2.73], "C2–Ru(s)": [2.48], "O7–Ru(s)": [2.19], "C8–Ru(s)": [2.16], "C10–Ru(s)": [2.27], "O15–Ru(s)": [1.98], "O16–Ru(s)": [1.96, 2.04]}, "own_bonds_Å": {"C2–H5": 1.37, "C2–C6": 1.47, "Ru1–O7": 2.1, "C6–O7": 1.34, "C6–C8": 1.44, "C8–C10": 1.45, "C10–C11": 1.51, "C10–O15": 1.34}, "bader_charge_e": -1.47, "bader_charges_e": {"Ru1": 0.17, "C2": -0.24, "C6": 0.56, "O7": -1.06, "C8": -0.12, "C10": 0.54, "C11": 0.02, "O15": -1.0, "O16": -0.93}, "work_function_eV": {"clean": 4.87, "with_it": 4.53}, "d_band_centre_of_the_bonded_atoms_when_clean_eV": -1.44, "largest_move_of_a_slab_atom_Å": 0.16, "wavenumbers_cm-1": "1482i 77 106 123 133 140 156 179 181 207 219 242 283 318 337 367 414 418 478 517 551 575 592 660 771 845 878 902 960 990 992 1104 1169 1208 1253 1267 1348 1361 1380 1404 1416 1426 2893 2923 2996 3029 3035 3052", "structure_Å": "Ru1 0.00 0.00 0.57; C2 -1.37 -2.84 1.70; H3 -0.46 -2.46 2.21; H4 -1.76 -3.72 2.22; H5 -0.45 -3.37 0.84; C6 -2.33 -1.73 1.63; O7 -1.85 -0.49 1.43; C8 -3.69 -1.89 2.08; H9 -3.92 -2.83 2.59; C10 -4.73 -0.88 2.06; C11 -6.06 -1.24 2.70; H12 -6.27 -2.31 2.63; H13 -6.87 -0.69 2.20; H14 -6.04 -0.94 3.76; O15 -4.49 0.44 1.97; O16 0.66 -4.07 0.55; Ru(s) -0.32 1.38 -1.48; Ru(s) -0.01 -1.39 -1.49; Ru(s) -2.41 -0.24 -0.68; Ru(s) 1.89 1.57 -0.12; Ru(s) 2.17 -1.06 -0.13; Ru(s) -2.08 -2.98 -0.67; Ru(s) -4.46 -1.92 0.06; Ru(s) -4.71 0.85 0.05; Ru(s) 0.21 -4.09 -1.44; Ru(s) 2.48 -3.78 -0.15"}}, "run_times": ["a search for a fragment's poses with the learned potential PET-MAD (95 atoms): 835 s on 16 vCPUs (AMD EPYC).", "a search for a step's saddles with the learned potential PET-MAD (96 atoms): 1,351 s on 16 vCPUs (AMD EPYC).", "rev-vdW-DF2 search for a saddle and its ends in our DFT code, with the learned potential PET-MAD choosing the steps, 2 runs (96 atoms): 1,230 to 3,400 s each on 16 vCPUs (AMD EPYC, Intel Xeon).", "rev-vdW-DF2 relaxation of a slab in our DFT code (80 atoms): 45 s on 16 vCPUs (AMD EPYC).", "rev-vdW-DF2 single point on a slab in our DFT code, with a search for lower electronic states, 3 runs (80 to 96 atoms): 31 to 1,858 s each on 16 vCPUs (AMD EPYC, Intel Xeon).", "r²SCAN+rVV10 single point on a slab in our DFT code, with a search for lower electronic states, 2 runs (80 to 96 atoms): 170 to 227 s each on 16 vCPUs (AMD EPYC).", "optB88-vdW single point on a slab in our DFT code, with a search for lower electronic states, 2 runs (80 to 96 atoms): 45 to 118 s each on 16 vCPUs (AMD EPYC).", "RPBE single point on a slab in our DFT code, with a search for lower electronic states, 2 runs (80 to 96 atoms): 39 to 123 s each on 16 vCPUs (AMD EPYC, Intel Xeon).", "searches for saddles and their ends with a learned potential, and not DFT (96 atoms): 18 s on one shared H100.", "rev-vdW-DF2 force constants of an adsorbate by finite differences in our DFT code, 3 runs (96 atoms): 893 to 1,251 s each on 16 vCPUs (AMD EPYC, Intel Xeon)."]}